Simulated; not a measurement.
{"material": "amorphous Si₈₂Mg₁₈ oxynitride with 15% N", "nominal_atomic_percent": {"Mg": 6.68, "N": 9.43, "O": 53.44, "Si": 30.45}, "how_its_cells_were_made": "The learned potential PET-MAD-S 1.6 cooled 6 melts of about 102 atoms (starting temperature 3900 to 4400 K) at 87 to 97 K/ps, with its pressure corrected to DFT's, to 45% of their starting temperature, and then to 300 K in a few ps. VASP, in r²SCAN+rVV10 without spin, then relaxed each glass's atoms and volume at 0 K. Springs kept the hot anions from pairing. So fast a quench leaves more disorder than a real glass has, and the composition may really crystallise or unmix.", "cell": "Number 2 of 6. One cell's values scatter about the glass's.", "atoms_in_the_cell": {"Mg": 7, "N": 10, "O": 56, "Si": 32}, "structure": {"method": "A learned potential's quench, last relaxed in r²SCAN+rVV10 by our DFT code.", "cubic_cell_side_angstrom": 11.012, "positions_angstrom": {"Mg": [[4.06, 1.87, 3.77], [8.06, 10.69, 10.74], [7.93, 6.82, 6.44], [5.75, 5.34, 3.88], [2.83, 10.69, 3.09], [1.97, 6.84, 6.13], [10.75, 6.81, 8.68]], "N": [[4.04, 6.86, 1.22], [0.83, 1.2, 9.08], [4.17, 6.86, 4.02], [3.19, 9.53, 8.47], [0.82, 5.33, 5.29], [4.05, 6.94, 9.37], [5.95, 2.37, 0.94], [10.54, 10.66, 10.59], [5.86, 8.4, 7.91], [6.54, 7.55, 10.55]], "O": [[10.96, 7.89, 10.17], [7.59, 1.54, 9.96], [9.3, 0.39, 8.23], [5.23, 3.55, 6.86], [8.6, 3.16, 3.19], [8.64, 6.33, 0.87], [7.35, 2.02, 7.4], [1.62, 6.46, 1.77], [3.3, 2.05, 8.1], [10.39, 4.99, 7.48], [2.51, 8.71, 2.72], [9.88, 3.3, 5.61], [6.26, 6.59, 5.51], [8.78, 8.89, 0.29], [3.9, 7.25, 6.7], [2.24, 10.66, 10.87], [7.27, 3.51, 5.27], [3.39, 4.58, 8.37], [8.37, 7.43, 8.3], [9.42, 6.68, 5.37], [7.43, 4.17, 10.5], [9.42, 2.93, 8.73], [4.39, 9.08, 10.86], [4.96, 9.14, 2.68], [6.49, 4.96, 2.09], [5.26, 10.95, 7.2], [5.13, 9.13, 5.37], [1.08, 1.87, 0.76], [7.18, 8.12, 2.13], [10.06, 5.37, 3.15], [4.2, 4.38, 0.8], [8.59, 1.15, 4.91], [0.03, 2.89, 2.9], [4.37, 0.6, 2.2], [9.64, 3.94, 0.93], [3.54, 0.23, 4.88], [0.17, 8.85, 1.6], [1.79, 0.38, 6.83], [5.46, 3.04, 9.31], [0.34, 9.68, 8.06], [2.23, 1.6, 3.1], [9.45, 5.35, 9.68], [7.34, 9.87, 9.02], [0.39, 7.54, 3.83], [7.57, 10.12, 6.32], [2.17, 5.39, 10.56], [7.71, 4.63, 7.59], [7.46, 10.11, 3.61], [1.63, 6.48, 8.15], [1.1, 3.0, 6.93], [1.87, 8.78, 6.13], [5.98, 0.68, 4.91], [4.64, 0.46, 10.44], [4.84, 3.53, 3.32], [6.57, 10.65, 1.15], [2.08, 4.08, 1.89]], "Si": [[3.59, 10.22, 10.06], [7.11, 8.1, 9.03], [10.49, 8.98, 0.15], [6.82, 3.45, 6.81], [1.83, 9.81, 7.31], [1.0, 0.7, 10.72], [9.88, 3.91, 2.54], [5.36, 3.86, 1.8], [4.9, 7.49, 5.37], [8.43, 1.69, 8.54], [8.73, 4.94, 0.09], [7.47, 0.01, 4.94], [3.96, 7.79, 2.65], [6.55, 2.82, 10.46], [5.27, 0.79, 0.93], [4.82, 10.72, 5.6], [10.72, 10.92, 8.86], [10.63, 6.21, 4.45], [1.13, 7.8, 2.43], [1.46, 2.64, 2.18], [4.74, 7.48, 10.84], [2.81, 5.37, 1.08], [6.49, 9.55, 2.44], [8.64, 2.77, 4.73], [4.3, 3.31, 8.22], [9.17, 4.47, 8.36], [0.16, 4.14, 6.23], [7.75, 7.64, 0.73], [2.73, 5.85, 9.14], [6.49, 9.96, 7.56], [4.18, 8.08, 8.11], [1.75, 1.73, 7.72]]}}, "density": {"method": "The volume that VASP's r²SCAN+rVV10 gave after the learned potential's quench.", "known_error": "It was 4% from the measured density (root mean square) in 45 oxide glasses and dense films.", "g_per_cm3": 2.62}, "thermal_conductivity": {"method": "Calculated by the harmonic theory of Allen and Feldman, in r²SCAN+rVV10 without spin, by our plane-wave PAW DFT code. That relaxed the cell's atoms again at its volume, to 0.003 eV/Å, and found its force constants by perturbation theory, at 500 eV and Γ. They were interpolated to 4×4×4 wavevectors, with the long-ranged forces of the Born charges. A mode's diffusivity sums its couplings to the others by the heat flux, and we gave that sum's delta function a Gaussian's standard deviation of 1.5 meV, which is four spacings of the lower half of the modes. The modes have Bose–Einstein statistics, and the structure is frozen at every temperature. Anharmonicity, the long free paths of sound waves, any electrons' heat and a film's interfaces are left out.", "known_error": "It usually reads low, and it failed its check on films. For about 55 bulk oxide glasses at room temperature, it gave a median 0.8 of the measured value, and 0.65 to 1.1 for eight in ten. About a quarter of those were measured as diffusivities, which we multiplied by our own heat capacities. For 19 oxide and nitride films the median was 0.8 too, but that range was 0.5 to 1.6, and it predicted the changes between one laboratory's films no better than assuming none. In–Zn and In–Ga–Zn oxides read 0.45 to 0.75, and no oxide of Hf or Zr could be checked. Other temperatures are nearly unchecked, and the cold values can be much lower still, as Si₃N₄'s was at 100 K.", "at_300_k_w_per_m_k": 1.01, "along_x_y_and_z_at_300_k_w_per_m_k": [1.01, 1.02, 1.01], "by_temperature_w_per_m_k": {"100 K": 0.46, "150 K": 0.671, "200 K": 0.821, "250 K": 0.929, "300 K": 1.01, "400 K": 1.12, "500 K": 1.19, "600 K": 1.23}}, "dielectric_response": {"method": "Perturbation theory in r²SCAN+rVV10 by our DFT code, on a shifted 2×2×2 mesh, with the ions' part from the harmonic modes at Γ. One soft mode can dominate that part in a cell.", "known_error": "These weren't themselves checked against measurements. In 356 oxide cells both constants were a median 2% above those of a method in VASP, whose static constant erred by about 25% against measured oxides. That one was 1.6 to 1.8 times too high for five of nine films with much La or Zr, and only 0.4 to 0.6 of the four highest measured constants, those of Nb₂O₅, SrTa₂O₆, LaLuO₃ and a bismuth borate.", "electronic_dielectric_constant": 2.59, "static_dielectric_constant": 5.93, "mean_born_charges_e": {"Mg": 2.09, "N": -2.02, "O": -1.71, "Si": 3.16}}, "run_times": ["r²SCAN+rVV10 relaxation, perturbation theory with a field and Allen–Feldman sums in our DFT code (105 atoms): 453 s on 16 vCPUs (AMD EPYC)."]}